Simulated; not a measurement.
{"formula": "KGaF4", "space_group": "Pnma", "property": "electric field gradients and quadrupole couplings", "method": {"name": "r²SCAN", "program": "dft", "known_error": "In our tests on 74 crystals, 83 quadrupole couplings of various elements lay typically 10% from the measured ones, and within 25% four times in five, though small ones can be far off."}, "notes": ["The gradients are for atoms at rest. Vzz is the tensor's principal value of largest size. A coupling is the size of eQVzz/h, for the isotope's tabulated quadrupole moment Q (Stone, IAEA, INDC(NDS)-0833, 2021). A site's number counts its element's sites in the structure's order.", "The remaining notes are on the crystal's structure and ground state.", "The gap of a halide in r²SCAN is typically 25 to 35% too narrow, by our tests."], "values": {"sites": {"K1": {"Vzz_1e21_V_per_m2": -2.17, "asymmetry": 0.13, "isotope": "39K", "quadrupole_coupling_size_MHz": 3.16, "highest_NQR_line_MHz": 1.58}, "K2": {"Vzz_1e21_V_per_m2": -1.49, "asymmetry": 0.44, "isotope": "39K", "quadrupole_coupling_size_MHz": 2.17, "highest_NQR_line_MHz": 1.12}, "Ga": {"Vzz_1e21_V_per_m2": -8.55, "asymmetry": 0.03, "Vzz_axis": "towards a neighbouring F", "isotope": "69Ga", "quadrupole_coupling_size_MHz": 35.4, "highest_NQR_line_MHz": 17.7}, "F1": {"Vzz_1e21_V_per_m2": 12.9, "asymmetry": 0.16}, "F2": {"Vzz_1e21_V_per_m2": 12.8, "asymmetry": 0.17}, "F3": {"Vzz_1e21_V_per_m2": 10.5, "asymmetry": 0.01}, "F4": {"Vzz_1e21_V_per_m2": 10.5, "asymmetry": 0.02}, "F5": {"Vzz_1e21_V_per_m2": 13.9, "asymmetry": 0.11}}}, "structure": {"cell": {"a": 12.185, "b": 7.47, "c": 7.631}, "sites": [["K", "4c", 0.0133, 0.25, 0.1244], ["K", "4c", 0.0289, 0.25, 0.6259], ["Ga", "8d", 0.248, 0.5009, 0.3751], ["F", "4c", 0.2811, 0.25, 0.3348], ["F", "4c", 0.2867, 0.25, 0.9158], ["F", "8d", 0.1003, 0.0432, 0.3641], ["F", "8d", 0.1046, 0.0462, 0.8865], ["F", "8d", 0.2448, 0.0451, 0.6251]], "relaxed_in": "r²SCAN", "starting_structure": "a measured one from the Crystallography Open Database"}, "ground_state": {"method": "r²SCAN", "program": "dft", "energy_above_hull_meV_per_atom": 0, "magnetic_order": "none"}, "notes_on_the_results": {"notes": ["Among the atoms of Ga, Vzz lies along 4 different directions.", "By Löwdin's projections, Ga's p orbital along the axis of Vzz holds 0.38 electrons, and the two across it 0.36 each on average. These counts move charge from anions to cations, so they compare only between sites with like neighbours, and to about 0.03 electron. In our tests an imbalance of under 0.2 electron followed the gradient poorly."]}, "run_times": {"this_property": ["r²SCAN single point with electric field gradients (48 atoms, 75 k-points): 33 s on 16 vCPUs (Intel Xeon).", "r²SCAN single point (48 atoms, 75 k-points): 56 s on 16 vCPUs (Intel Xeon).", "Together these used 24 vCPU-minutes."]}}